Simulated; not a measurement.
{"formula": "AgBS2", "space_group": "I-42d", "property": "Pockels effect", "method": {"name": "r²SCAN perturbation theory for χ⁽²⁾, the Raman tensors, the Born charges and the vibrations at Γ, in a clamped cell at 0 K and at low optical frequency", "program": "The DFT code, with our own scripts for combining those by Veithen, Gonze and Ghosez's formula", "known_error": "In our tests on ten bulk crystals with gaps over 1.5 eV in r²SCAN, a main entry was typically 16% from the measured one and 0.6 to 1.3 times it, but three or four times off against films of AlN and GaN, and other entries were rougher."}, "notes": ["r is in Voigt's notation, with x, y and z along a, b and c. Symmetry gives the entries that aren't listed, and all change sign in the inverted crystal.", "Each largest value is over all polarisations of the light and directions of the field. The field's sense, which isn't given, is the one that makes r positive, and its parts' signs follow that.", "A field E changes the refractive index n by −n³rE/2.", "The remaining notes are on the crystal's structure and ground state.", "r²SCAN puts Cu's and Ag's filled d levels too high, so such a compound's gap is typically 0.6 to 1.1 eV too narrow, and can close."], "values": {"largest_r_pm_per_V": 2.36, "largest_n3r_pm_per_V": 43.4, "largest_n3r_over_the_permittivity_along_the_field_pm_per_V": 4.58, "of_the_largest_r": {"light_polarised": "at θ = 49° from z and φ = 45° from x", "field": "at θ = 68° from z and φ = 45° from x", "electrons_part_pm_per_V": 1.49, "ions_part_pm_per_V": 0.87, "clamped_permittivity_along_the_field": 9.52, "vibrations_that_give_most": [{"frequency_cm-1": 144, "part_pm_per_V": 0.43, "kinetic_energy": "49% on S and 41% on Ag"}, {"frequency_cm-1": 44, "part_pm_per_V": 0.23, "kinetic_energy": "84% on Ag and 15% on S"}, {"frequency_cm-1": 547, "part_pm_per_V": 0.21, "kinetic_energy": "80% on B and 20% on S"}]}, "r_pm_per_V": {"r41": -2.21, "r63": -1.53}, "electrons_parts_pm_per_V": {"r41": -1.34, "r63": -1.22}, "ions_parts_pm_per_V": {"r41": -0.87, "r63": -0.3}, "refractive_indices_for_light_polarised": {"across c": 2.693, "along c": 2.571}}, "structure": {"cell": {"a": 5.499, "c": 8.539}, "sites": [["Ag", "4a", 0, 0, 0], ["B", "4b", 0, 0, 0.5], ["S", "8d", 0.3397, 0.25, 0.125]], "relaxed_in": "r²SCAN", "starting_structure": "a calculated one from the Alexandria database"}, "ground_state": {"method": "r²SCAN", "program": "dft", "energy_above_hull_meV_per_atom": 44, "magnetic_order": "none"}, "notes_on_the_results": {"notes": ["The electrons' response keeps r²SCAN's own gap, which is about 2.4 eV on its k-mesh, though a mesh can miss the band edges. The cell is clamped, as above its acoustic resonances, so the part that a piezoelectric strain adds is left out.", "The product n³r is largest for about the same light and field as r.", "The ratio of n³r to the clamped permittivity along the field is largest for about the same light and field as r.", "The remaining notes are on the crystal's structure and ground state.", "The crystal lies 44 meV per atom above another structure of this formula, one built by analogy with a form of NaBS₂, in space group R3c."]}, "run_times": {"this_property": ["r²SCAN DFPT Raman tensors and χ⁽²⁾ with their ground state (8 atoms, 5×5×5 k-mesh, further k-points of its own for the field's response): 35 s on 16 vCPUs (Intel Xeon).", "r²SCAN DFPT Γ-point phonons, permittivity and Born charges with their ground state (8 atoms, 5×5×5 k-mesh, further k-points of its own for the field's response): 11 s on 16 vCPUs (AMD EPYC).", "Together these used 12 vCPU-minutes."]}}